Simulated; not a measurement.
{"formula": "Ba3MgSb2O9", "space_group": "P-3m1", "property": "orbital make-up of the electronic states", "method": {"name": "r²SCAN, with Löwdin's projections of the states", "program": "our DFT code", "known_error": "In our tests on 61 crystals, our DFT code and VASP agreed within 0.05 eV on a centre and 1 point on a share nine times in ten, but another choice of orbitals often changes a share by 10 to 60% of itself, and typically moves a centre by 0.1 eV, or by 0.3 for an early metal's d and 0.7 for a metal's p."}, "notes": ["Our DFT code projects the states on free atoms' orbitals, made orthogonal by Löwdin's method, and our own script averages over energy, so counts and shares are approximate.", "A shell's centre is the mean energy of the middle 80% of its filled states, over all its element's atoms, and its marks are the means around their 10% and 90% points. Its count includes its share of the bonds, so a formally empty shell has one too.", "What a shell has below the lowest energy that is counted, as in the 2s bands of N, O and F, is left out, so its count can be short.", "Energies are from the valence-band top, and states are counted down to −12 eV, or −17 for Ba 5p and Sb 5s. A shell may have gaps between its marks, so its centre is a mean and needn't be a level. Weight in a distant band can pull a mark far out, and the centre too.", "The shares of the highest filled and the lowest empty state are means over any states that are degenerate with them. Those within 0.3 eV can differ, since a flatter band nearby can outweigh that state.", "The rest of the states lies in shells that aren't named, such as most elements' outer s, or in no orbital, as between the atoms. Most metals' empty p shells aren't projected on, so their neighbours' counts and shares take in part of that weight.", "The empty d shell of Ba is projected on for the shares, and not for the counts.", "The d shell of Ba is wide enough to take in part of the neighbours' states, so its weight in the filled states can be too high.", "These states are calculated without spin–orbit coupling, which would split Ba 5p and Sb 5p.", "The remaining notes are on the crystal's structure and ground state.", "The gap in r²SCAN is typically 20 to 30% too narrow, by our tests."], "values": {"filled_shells": {"Ba 5p": {"electrons_per_atom": 5.9, "centre_eV": -10.17, "lower_mark_eV": -10.5, "upper_mark_eV": -8.9}, "Sb 5s": {"electrons_per_atom": 0.7, "centre_eV": -7.96, "lower_mark_eV": -9.3, "upper_mark_eV": -5.9}, "Sb 5p": {"electrons_per_atom": 1.1, "centre_eV": -4.49, "lower_mark_eV": -7.3, "upper_mark_eV": -2.4}, "O 2p": {"electrons_per_atom": 5.2, "centre_eV": -1.88, "lower_mark_eV": -5.3, "upper_mark_eV": -0.4}}, "shares_within_0.3_eV_of_the_valence_band_top_percent": {"O 2p": 96, "Ba 5d": 2, "the rest": 2}, "shares_within_0.3_eV_of_the_conduction_band_bottom_percent": {"Sb 5s": 38, "O 2p": 24, "Sb 5p": 10, "the rest": 28}, "shares_of_the_highest_filled_state_percent": {"O 2p": 99, "the rest": 1}, "shares_of_the_lowest_empty_state_percent": {"Sb 5s": 39, "O 2p": 20, "Sb 5p": 10, "the rest": 31}}, "structure": {"cell": {"a": 5.775, "c": 7.094}, "sites": [["Ba", "1a", 0, 0, 0], ["Ba", "2d", "1/3", "2/3", 0.3423], ["Mg", "1b", 0, 0, 0.5], ["Sb", "2d", "1/3", "2/3", 0.8265], ["O", "3e", 0.5, 0, 0], ["O", "6i", 0.1706, 0.8294, 0.6763]], "relaxed_in": "r²SCAN", "starting_structure": "a calculated one from the Open Quantum Materials Database"}, "ground_state": {"method": "r²SCAN", "program": "our DFT code", "energy_above_hull_meV_per_atom": 7, "magnetic_order": "none"}, "notes_on_the_results": {"notes": ["The highest energy at which Ba 5p holds most of the states is −9.87 eV, and the next band begins 0.20 eV above that.", "The remaining notes are on the crystal's structure and ground state.", "The crystal lies 7 meV per atom above another structure of this formula, a measured one (COD 4000604) in space group P6_3/mmc."]}, "run_times": {"this_property": ["Our DFT code, r²SCAN single point with density of states, 2 runs (15 atoms, 100 k-points, 968-point k-mesh for the density of states): 14 to 16 s each on 16 vCPUs (AMD EPYC).", "Of these, the runs added for the analysis of the shells (methods run: r²SCAN) used 4.3 vCPU-minutes.", "Of these, the runs added for the analysis of the band edges (methods run: r²SCAN) used 3.7 vCPU-minutes.", "A calculation may also rest on runs that weren't added for it."]}}